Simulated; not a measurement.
{"defect": "a vacancy of O", "place": "1.5 Å into the amorphous Al₂O₃ from interface 2, SnO(001) over amorphous Al₂O₃", "stack": "amorphous Al₂O₃ on SnO(001)", "series": ["the O vacancy in a stack of amorphous Al₂O₃ on SnO(001), by its depth at interface 2, SnO(001) over amorphous Al₂O₃"], "model": "The clean cell has 221 atoms and is 10.7 × 10.7 Å in the plane. It repeats 15 Å of SnO and 13 Å of amorphous Al₂O₃, with no vacuum. The periodic stack has 15 Å of SnO(001), at its own lattice, and 13 Å of amorphous Al₂O₃, with two abrupt interfaces and no hydrogen. The glass was melted and quenched between the crystal's faces, with springs to keep the crystal whole, on the learned potential NEP89, and then annealed on the learned potential PET-MAD, while a restraint kept the layers from polarising along the normal. This one was chosen from 8 that r²SCAN+rVV10 relaxed, by their energies, gaps, built-in fields and odd coordinations. r²SCAN+rVV10 aged it by keeping whichever of 350 local disturbances lowered it, and relaxed its atoms and its period. Every Sn keeps its four O neighbours, and the outer ones' lone pairs face the glass. Three of those bond to Al, at 2.65 to 2.96 Å, and no other bond crosses. The disorder of so small a cell leaves a built-in field of about 0.2 V/nm in the SnO, in r²SCAN+rVV10. It is one model of many possible local structures.", "method": "Plane-wave PAW DFT in our DFT code, with waves that fade out about a cutoff of 510 eV and end at 561, the one k-point (¼, ¼, ¼) and 0.01 eV of Gaussian smearing. The meta-GGA r²SCAN and the screened hybrid HSE06 each relaxed all the atoms, at a fixed lattice. In this stack r²SCAN has rVV10 and HSE06 has D3(BJ), and the others have no dispersion. The learned potential PET-MAD, which knows no charge, relaxed 54 starts near this site and proposed 18 forms. Rough neutral single points, and then the relaxed states' orbitals, suggested which charges could be stable with the Fermi level between about -1.6 and 2.1 eV on HSE06's scale below. No charge past ±4 was tried, nor past ±2 in a cell that differs from the clean one only by an O atom or an added H. r²SCAN relaxed the likeliest forms, and some that were built by rule, with the charge +2, +1 or 0. In each charge that it held, it also relaxed any new form among the lowest two that another learned potential found from those forms and 32 or more distortions. That search had two rounds, whose starts and forms are counted together, repeats included. The second had more and other distortions, and handed up to twice as many forms to r²SCAN. HSE06 relaxed the lowest of them and further starts, with the charge +2, +1 or 0. Each charge's lowest state was then solved again, in every functional, with a free spin and a search for lower electronic states. A charge counts only if it stays at the defect. Its periodic images are removed by this study's own solution of Komsa and Pasquarello's model, with a Gaussian charge and a fitted dipole between layers of calculated permittivity, lined up at the far atoms. As a check, HSE06 relaxed each state again in a cell of twice the area, without that search. A layer's band edges are calculated apart, in the same functional on a k-mesh, and lined up by the potential at its inner atoms. They are the bulk material's, and lack a thin layer's confinement, though a monolayer's are those of the lone sheet. A crystal's have r²SCAN's shift from spin–orbit coupling, which nothing else has, and a glass's lie in the tails of its bands. No energy has vibrations or temperature.", "known_errors": "Against 10 measured levels of dangling bonds at Si and SiC under SiO₂, HSE06 was 0.58 eV off on average (28% of the gap). That failed our check, as it did no better between like cases than predicting no change. On Si its +1/0 levels were on average 0.31 eV too low (28%), and its 0/−1 levels 0.13 eV too high (12%). On SiC those of a C adatom over a second-layer C, which may not be the measured centre, were 2.01 eV too high (62%). Against 46 measured levels of main-group defects in bulk crystals, placed in the middle of such stacks' channels, HSE06 gave a value for 43, and was 0.13 eV off on average (7% of the gap). That missed our marks, but beat predicting no change between like cases. Against 24 measured levels of transition metals placed likewise, HSE06 was 0.18 eV off on average (13% of the gap). That passed our check. Against 9 measured levels in insulators, which are less surely assigned, HSE06 gave a value for 7, and was 0.54 eV off on average (8% of the insulator's calculated gap), mostly too low. That missed our marks, but beat predicting no change between like cases. Against 36 measured valence offsets at insulators, HSE06 was 0.73 eV off on average (36% of their size), mostly too low. That missed our marks, but beat predicting no change between like cases. HSE06's isotropic hyperfine couplings were a median of 22% from 9 measured ones. That missed our marks, but beat predicting no change between like cases. A 4×4 k-mesh moved r²SCAN's formation energies of seven defects by up to 0.03 eV (about 1%) in a stack on Si that is 12 Å wide, and a Si vacancy's by 0.18 eV (about 5%) in one of 11 Å. The search for forms had one round unless the method says two, and it can miss a lower one, above all in a glass. After one round, a harder search put some charge over 0.1 eV lower in r²SCAN in 18 of 70 random defects, by 0.55 eV on average (19% of those formation energies) and up to 1.3. After two, a third round did so in 8 of 50 others, by 0.47 eV on average (23% of those formation energies) and up to 1.0. A state with fewer than two unpaired electrons had our DFT code's light search for lower electronic states, and its standard one lowered none of 180 such states. In 139 defects, VASP's r²SCAN levels on the same structures differed by 0.02 eV on average (0.8% of the first layer's HSE06 gap).", "notes": ["No vacancy was annealed. An ionic glass can close up around an ionised one, so charge +2 may reach lower forms, which would raise its levels. In two bulk cells of amorphous IGZO, anneals gained 0.5 to 0.9 eV, though much of that may have been the glass's own ageing.", "The defect may have further levels in its own layer's wider gap, since a charge whose orbital lies in the bands of SnO can't be kept on it here.", "At a level outside the gap of SnO, one of the two charges would in time give its carrier to those bands. It stays at the defect here, since this thin cell's gap is wider or its own atoms hold it."], "conventions": "Edges, levels and orbitals count from each functional's own valence edge of SnO, where that layer comes nearest to the defect. A formation energy has the Fermi level there, and exchanges atoms with O₂ molecules. Atoms keep their numbers in the clean stack. The near atoms' places count from the defect's centre, with z across the layers. Each is at its periodic image nearest that, so a bond may cross the cell's edge. An IAO charge is an atom's charge in our DFT code's intrinsic atomic orbitals. A distortion includes any shift of whole layers against each other, which so small a cell can exaggerate.", "the_site_in_the_clean_stack_in_HSE06": {"atoms": [{"atom": "O182", "bonds_angstrom": ["Al 1.788", "Al 1.802", "Al 1.990"], "bond_angles_degrees": [93.1, 113.3, 122.5], "iao_charge": -0.91}], "distances_between_its_neighbours_angstrom": [2.75, 3.15, 3.17]}, "band_edges_eV": {"HSE06": {"SnO": {"valence": 0.0, "conduction": 0.24}, "amorphous Al₂O₃": {"valence": -3.37, "conduction": 2.07}}, "HISS": {"SnO": {"valence": 0.0, "conduction": 0.4}, "amorphous Al₂O₃": {"valence": -3.98, "conduction": 2.52}}, "TASK": {"SnO": {"valence": 0.0, "conduction": 0.43}, "amorphous Al₂O₃": {"valence": -3.0, "conduction": 3.11}}, "r²SCAN": {"SnO": {"valence": 0.0, "conduction": -0.01}, "amorphous Al₂O₃": {"valence": -2.68, "conduction": 1.61}}, "G₀W₀ from HSE06, in the bulk crystal, on HSE06's scale, with no like correction to the defect's levels": {"known_error": "G₀W₀'s edges aren't shown to be better than the hybrids'. It has no vertex terms or vibrations, its gap of Si is 1.41 eV, or 26% over the 1.12 measured at room temperature, and a start from r²SCAN made seven crystals' gaps 6 to 15% narrower.", "SnO": {"valence": -0.73, "conduction": 0.07}}}, "lowest held charges as the Fermi level rises through the gap of SnO": {"HSE06": ["0"], "HISS": ["0"], "TASK": ["0"], "r²SCAN": ["0"]}, "charge_transition_levels": [{"charges": "+2/+1", "eV": {"HSE06": -0.3, "HISS": -0.21, "TASK": -0.69, "r²SCAN": -0.61}, "against SnO": {"under the valence edge": ["HSE06", "HISS", "TASK", "r²SCAN"]}, "in_HSE06": {"both_charges_can_be_the_lowest": false, "mass_weighted_distortion_angstrom_root_u": 5.7, "note": "The two charges differ in their bonds, so the distortion and any relaxation energy include that rebonding, which may have a barrier.", "from the edges of SnO, eV": {"over_valence": -0.3, "under_conduction": 0.55}, "from the edges of amorphous Al₂O₃, eV": {"over_valence": 3.06, "under_conduction": 2.37}, "at the fixed atoms of charge +2": {"vertical_level_eV": 0.84, "relaxation_energy_eV": 1.14}, "eV in a cell of twice the area": -0.2}}, {"charges": "+2/0", "eV": {"HSE06": -0.37, "HISS": -0.24, "TASK": -0.64, "r²SCAN": -0.57}, "against SnO": {"under the valence edge": ["HSE06", "HISS", "TASK", "r²SCAN"]}, "in_HSE06": {"both_charges_can_be_the_lowest": true, "mass_weighted_distortion_angstrom_root_u": 8.1, "note": "The two charges differ in their bonds, so the distortion and any relaxation energy include that rebonding, which may have a barrier.", "from the edges of SnO, eV": {"over_valence": -0.37, "under_conduction": 0.61}, "from the edges of amorphous Al₂O₃, eV": {"over_valence": 3.0, "under_conduction": 2.44}, "eV in a cell of twice the area": -0.33}}, {"charges": "+1/0", "eV": {"HSE06": -0.44, "HISS": -0.28, "TASK": -0.59, "r²SCAN": -0.53}, "against SnO": {"under the valence edge": ["HSE06", "HISS", "TASK", "r²SCAN"]}, "in_HSE06": {"both_charges_can_be_the_lowest": false, "mass_weighted_distortion_angstrom_root_u": 3.3, "from the edges of SnO, eV": {"over_valence": -0.44, "under_conduction": 0.68}, "from the edges of amorphous Al₂O₃, eV": {"over_valence": 2.93, "under_conduction": 2.51}, "at the fixed atoms of charge +1": {"vertical_level_eV": 0.58, "relaxation_energy_eV": 1.02}, "eV in a cell of twice the area": -0.46}}], "U = E(q+1) + E(q−1) − 2E(q), in eV, by q": {"+1": {"HSE06": -0.14, "HISS": -0.07, "TASK": 0.1, "r²SCAN": 0.08}}, "charge_states": [{"charge": "+2", "formation_energy_eV": {"HSE06": 7.25, "HISS": 7.28, "r²SCAN": 7.82}, "in_HSE06": {"net_spin_moment_mu_B": 0, "atoms": [{"atom": "Al115", "bonds_angstrom": {"O197": 1.697, "O207": 1.783, "O153": 1.794, "O202": 1.908}, "bond_angles_degrees": [85.3, 88.7, 112.9, 115.2, 118.4, 124.2], "iao_charge": 1.34, "iao_charge_in_the_clean_stack": 1.33}, {"atom": "Al102", "bonds_angstrom": {"O210": 1.651, "O187": 1.69, "O172": 1.717}, "bond_angles_degrees": [108.5, 118.3, 121.5], "iao_charge": 1.38, "iao_charge_in_the_clean_stack": 1.34}, {"atom": "Al116", "bonds_angstrom": {"O148": 1.742, "O153": 1.754, "O165": 1.761, "O175": 1.814}, "bond_angles_degrees": [87.4, 90.0, 105.6, 111.2, 115.9, 143.3], "iao_charge": 1.37, "iao_charge_in_the_clean_stack": 1.34}], "distances_across_the_defect_angstrom": {"Al115–Al116": 3.37, "Al102–Al116": 3.88, "Al115–Al102": 4.27}, "new_bonds_angstrom": {"Al115–O202": 1.91}, "largest_move_of_a_host_atom_angstrom": {"within 5 Å": 0.72, "beyond": 0.17}, "localised_orbitals": [{"eV": 0.7, "spin": "both", "filling": 0.0, "share_on_the_near_atoms": 0.79, "largest_shares": {"Al102": 0.33, "Sn4": 0.07, "O172": 0.06, "O187": 0.05}}], "included_correction_for_periodic_images_eV": 0.24, "near_atoms_angstrom": {"O153": [1.75, 0.68, -1.29], "Al102": [-2.2, -0.34, -0.61], "Al116": [1.53, -1.06, -1.42], "O172": [-1.53, 0.69, -1.82], "Al115": [1.29, 2.12, -0.34], "O187": [-1.8, -1.94, -0.98], "O175": [1.12, -2.55, -0.48], "O148": [0.35, -1.58, -2.6], "O197": [1.92, 2.11, 1.24], "O207": [-0.17, 3.03, -0.82], "Al117": [-0.37, -2.95, -1.47], "Sn1": [1.13, -1.23, 3.21], "Al146": [-1.78, 2.53, -1.9], "O210": [-3.67, 0.06, 0.02], "Sn4": [-1.59, 1.3, 3.2], "O165": [3.12, -1.72, -1.78], "Al128": [3.28, 1.45, -1.94], "O202": [2.94, 2.86, -0.95]}}, "change of HSE06's formation energy in a cell of twice the area, eV": -0.07, "higher_forms_without_the_electronic_search": {"HSE06": [{"eV_higher": 0.05, "net_spin_moment_mu_B": 0, "new_bonds_angstrom": {"Al115–O202": 2.06, "Al115–O208": 1.94, "Al117–O162": 1.96, "Al125–O220": 1.95}, "broken_bonds_angstrom": {"Al105–O208": 3.33, "Al123–O220": 2.62, "Al125–O162": 3.4}}], "r²SCAN": [{"eV_higher": 0.18, "net_spin_moment_mu_B": 0, "new_bonds_angstrom": {"Al115–O202": 2.08, "Al115–O208": 1.94, "Al117–O162": 1.97, "Al125–O220": 1.98}, "broken_bonds_angstrom": {"Al105–O208": 3.33, "Al123–O220": 2.59, "Al125–O162": 3.38}}, {"eV_higher": 0.24, "net_spin_moment_mu_B": 0, "new_bonds_angstrom": {"Al102–O183": 1.92, "Al109–O191": 1.96, "Al115–O202": 1.95}, "broken_bonds_angstrom": {"Al101–O190": 2.55, "Al118–O191": 3.15, "Al140–O183": 3.05}}]}}, {"charge": "+1", "formation_energy_eV": {"HSE06": 6.95, "HISS": 7.07, "r²SCAN": 7.21}, "in_HSE06": {"net_spin_moment_mu_B": 1, "atoms": [{"atom": "Al115", "bonds_angstrom": {"O197": 1.711, "O207": 1.806, "O153": 1.825}, "bond_angles_degrees": [104.1, 116.2, 117.7], "iao_charge": 1.11, "iao_charge_in_the_clean_stack": 1.33}, {"atom": "Al102", "bonds_angstrom": {"O210": 1.686, "O187": 1.733, "O172": 1.744}, "bond_angles_degrees": [105.8, 109.8, 113.1], "iao_charge": 1.15, "iao_charge_in_the_clean_stack": 1.34}, {"atom": "Al116", "bonds_angstrom": {"O148": 1.742, "O153": 1.764, "O165": 1.766, "O175": 1.822}, "bond_angles_degrees": [87.6, 89.6, 105.3, 109.3, 116.0, 144.6], "iao_charge": 1.34, "iao_charge_in_the_clean_stack": 1.34}], "distances_across_the_defect_angstrom": {"Al115–Al116": 3.12, "Al115–Al102": 3.31, "Al102–Al116": 3.65}, "largest_move_of_a_host_atom_angstrom": {"within 5 Å": 0.33, "beyond": 0.12}, "hirshfeld_spins": {"Al115": 0.3, "Al102": 0.28, "Sn4": 0.05, "O172": 0.05}, "hyperfine_couplings_MHz": [{"atom": "Sn4", "isotope": "Sn-119", "isotropic": -2365.9, "principal_values": [-2394.2, -2361.7, -2341.8]}, {"atom": "Al115", "isotope": "Al-27", "isotropic": 324.4, "principal_values": [304.1, 304.2, 364.8]}, {"atom": "Al102", "isotope": "Al-27", "isotropic": 207.0, "principal_values": [189.4, 189.5, 242.0]}, {"atom": "O172", "isotope": "O-17", "isotropic": -51.7, "principal_values": [-66.4, -44.5, -44.1]}], "localised_orbitals": [{"eV": -1.79, "spin": "up", "filling": 1.0, "share_on_the_near_atoms": 0.56, "largest_shares": {"Al115": 0.17, "Al102": 0.15, "Sn4": 0.08, "O172": 0.04}}, {"eV": 0.34, "spin": "down", "filling": 0.0, "share_on_the_near_atoms": 0.85, "largest_shares": {"Al115": 0.25, "Al102": 0.24, "Sn4": 0.06, "O172": 0.05}}], "included_correction_for_periodic_images_eV": 0.06, "near_atoms_angstrom": {"Al115": [0.77, 1.66, -0.11], "Al102": [-1.9, -0.26, -0.5], "O153": [1.78, 0.66, -1.25], "Al116": [1.54, -1.08, -1.39], "O172": [-1.53, 0.67, -1.93], "O187": [-1.73, -1.92, -0.96], "O175": [1.16, -2.6, -0.46], "O148": [0.39, -1.6, -2.58], "O197": [1.87, 2.17, 1.09], "O207": [-0.28, 2.94, -0.82], "Al117": [-0.34, -2.98, -1.45], "O210": [-3.45, 0.12, 0.05], "Sn1": [1.12, -1.2, 3.21], "Al146": [-1.81, 2.49, -1.94], "Sn4": [-1.62, 1.38, 3.22], "O165": [3.13, -1.74, -1.79], "Al128": [3.31, 1.45, -1.89]}}, "change of HSE06's formation energy in a cell of twice the area, eV": 0.04, "higher_forms_without_the_electronic_search": {"r²SCAN": [{"eV_higher": 0.82, "net_spin_moment_mu_B": 1, "new_bonds_angstrom": {"Al102–O183": 1.93, "Al109–O191": 1.93}, "broken_bonds_angstrom": {"Al101–O190": 2.57, "Al118–O191": 3.15, "Al140–O183": 2.95}}, {"eV_higher": 0.93, "net_spin_moment_mu_B": 1, "new_bonds_angstrom": {"Al115–O202": 2.04, "Al115–O208": 2.04}, "broken_bonds_angstrom": {"Al105–O208": 3.27}}]}}, {"charge": "0", "formation_energy_eV": {"HSE06": 6.51, "HISS": 6.79, "r²SCAN": 6.68}, "in_HSE06": {"net_spin_moment_mu_B": 0, "atoms": [{"atom": "Al115", "bonds_angstrom": {"O197": 1.762, "O207": 1.886, "O153": 1.889}, "bond_angles_degrees": [97.4, 108.5, 112.3], "iao_charge": 0.88, "iao_charge_in_the_clean_stack": 1.33}, {"atom": "Al102", "bonds_angstrom": {"O210": 1.738, "O172": 1.777, "O187": 1.786}, "bond_angles_degrees": [101.3, 102.0, 105.4], "iao_charge": 0.95, "iao_charge_in_the_clean_stack": 1.34}, {"atom": "Al116", "bonds_angstrom": {"O148": 1.751, "O153": 1.757, "O165": 1.798, "O175": 1.842}, "bond_angles_degrees": [86.8, 87.7, 102.1, 106.1, 116.5, 150.2], "iao_charge": 1.3, "iao_charge_in_the_clean_stack": 1.34}], "distances_across_the_defect_angstrom": {"Al115–Al102": 2.87, "Al115–Al116": 2.96, "Al102–Al116": 3.42}, "largest_move_of_a_host_atom_angstrom": {"within 5 Å": 0.27, "beyond": 0.08}, "localised_orbitals": [{"eV": -0.98, "spin": "both", "filling": 1.0, "share_on_the_near_atoms": 0.34, "largest_shares": {"Al115": 0.1, "Al102": 0.09, "Sn4": 0.04, "Sn10": 0.03}}], "included_correction_for_periodic_images_eV": 0.0, "near_atoms_angstrom": {"Al115": [0.66, 1.48, -0.08], "Al102": [-1.66, -0.17, -0.43], "Al116": [1.52, -1.05, -1.34], "O153": [1.85, 0.68, -1.3], "O172": [-1.57, 0.65, -2.0], "O187": [-1.7, -1.88, -0.94], "O175": [1.17, -2.63, -0.46], "O197": [1.87, 2.14, 1.02], "O207": [-0.29, 2.92, -0.85], "O148": [0.41, -1.6, -2.57], "O210": [-3.27, 0.2, 0.08], "Al117": [-0.35, -2.96, -1.43], "Sn1": [1.15, -1.24, 3.21], "Al146": [-1.8, 2.47, -1.95], "Sn4": [-1.66, 1.41, 3.22], "O165": [3.13, -1.73, -1.77], "Al128": [3.35, 1.45, -1.89]}}, "change of HSE06's formation energy in a cell of twice the area, eV": 0.01}], "to_add_to_HSE06's_formation_energies_eV": {"with O from amorphous Al₂O₃ that is in equilibrium with the element Al": -5.04}, "agreement_of_the_functionals": {"formation_energies_of_one_sign": "3 of 3"}, "run_times": ["r²SCAN relaxation in our DFT code, 14 runs (220 to 221 atoms): 80 to 479 s each on 16 vCPUs (AMD EPYC, Intel Xeon, Intel Xeon 6975P-C).", "search of the defect's forms with the learned potential PET-MAD, 2 runs (220 atoms): 251 to 289 s each on 16 vCPUs (AMD EPYC).", "r²SCAN single point with a search for lower states in our DFT code, 4 runs (220 to 221 atoms): 106 to 573 s each on 16 vCPUs (AMD EPYC, Intel Xeon).", "r²SCAN rough single points on the proposed forms in our DFT code, 3 runs (220 atoms): 24 to 170 s each on 16 vCPUs (AMD EPYC, Intel Xeon).", "relaxations with a learned potential, and not DFT, 6 runs (220 atoms): 7 to 15 s each on one shared H100.", "HSE06 relaxation in our DFT code, 5 runs (220 to 221 atoms): 338 to 746 s each on 16 vCPUs (AMD EPYC, Intel Xeon, Intel Xeon 6975P-C).", "HSE06 single point with a search for lower states in our DFT code (221 atoms): 36 s on one H200.", "HSE06 single point with a search for lower states in our DFT code, 5 runs (220 atoms): 558 to 1,308 s each on 32 vCPUs (AMD EPYC, Intel Xeon).", "HISS single point with a search for lower states in our DFT code, 3 runs (220 atoms): 567 to 756 s each on 32 vCPUs (AMD EPYC).", "HISS single point with a search for lower states in our DFT code (221 atoms): 60 s on one H200.", "TASK single point with a search for lower states in our DFT code, 4 runs (220 to 221 atoms): 124 to 591 s each on 16 vCPUs (AMD EPYC, Intel Xeon).", "single point with HSE06+D3(BJ) in our DFT code (4 atoms): 22 s on 16 vCPUs (Intel Xeon).", "HSE06 relaxation in our DFT code, 4 runs (441 to 442 atoms): 37 to 79 s each on one H100."]}